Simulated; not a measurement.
{"material": "amorphous Dy₀.₈Hf₀.₂O₁.₆ on 4H-SiC", "family": "amorphous insulators on GaN and silicon carbide", "design": {"channel": "4H-SiC", "host": "Dy", "guest": "Hf", "share": 0.2, "nitrogen": 0}, "what": "one periodic stack of amorphous Dy₀.₈Hf₀.₂O₁.₆ and 4H-SiC(0001), with two interfaces", "formula": "Dy28Hf7C120H24O68Si120", "method": "Quenched from the melt with the learned potential PET-MAD, and partly relaxed in r²SCAN (our DFT code) with the channel's inner planes held. The barriers use this stack's line-up, HSE06 edges for the channel, and dielectric-dependent PBE0 edges for the vibrating glass. The channel is two mirrored halves, whose backs are capped with hydrogen and face each other across a gap.", "check_against_measurements": {"summary": "Barriers for holes were compared with 18 photoemission values from three groups, mostly of simple oxides on GaN. A change of insulator within one group's values was 0.63 eV off, against 1.03 eV for predicting no change, but among the metal oxides alone it was hardly better than predicting no change. Barriers for electrons failed the same check (1.6 eV off, no better than no change), and oxynitrides, the interface's own dipole and the other properties are unchecked.", "properties": {"barrier for holes": {"bar": "missed, with an error in a change of 0.63 eV, where 0.5 was allowed and predicting no change gives 1.03", "least_change_taken_as_resolved": "0.65 eV"}}, "failed": {"barrier for electrons": "an error in a change of 1.63 eV, against a bar of 0.50 and 1.60 for predicting no change"}}, "known_limit": "Against 12 measured cases on GaN and SiC, ten of this method's conduction edges were within about 0.8 eV, as often high as low. MgO's was about 3 eV too low, and that of an oxide of Al and Ti 1.5 eV too high. So a change in the barrier for electrons between insulators was no better than predicting none. Where our DFT code holds a lanthanide's 4f shell in the core, it uses pslibrary's PAW files with an added f projector. That projector was set by agreement with VASP, so a repeat in VASP isn't wholly independent.", "caveats": ["The learned potential treated Dy as Y. DFT has Dy with its 4f shell in the core, so the edges leave out any 4f levels.", "By our own rule, a cell is partly crystallised if its cations' strongest Bragg peak is over half a perfect crystal's. Glassy ones have 0.15 to 0.4 of it, and some lie between.", "The hybrid's gaps of these glasses can miss those of real films by about 2 eV either way. Silica's is 9.9 eV against a measured 8.9 (Afanas'ev and Stesmans, 2000), and MgO's barriers on GaN are 2.3 eV for holes and 0.1 for electrons, against a measured 1.2 and 2.8 (Supardan and colleagues, 2019)."], "caution": "Some of these results are doubtful; see the notes after them.", "quench_ps": 13.8, "partly_crystallised": false, "strongest_bragg_peak_of_the_cations": 0.411, "barriers_ev": {"electrons": -0.323, "holes": 2.699}, "r2scan_gap_at_one_k_point_ev": 2.073, "largest_force_left_ev_angstrom": 0.03, "structure_from_learned_potential": {"lattice_angstrom": [[9.228, 5.328, 0.0], [-9.228, 5.328, 0.0], [0.0, 0.0, 45.001]], "sites_fractional": [["Si", 0.0069, 0.5122, 0.6083], ["Si", 0.1727, 0.8354, 0.6111], ["Si", 0.0031, 0.9991, 0.6094], ["Si", 0.1609, 0.332, 0.6094], ["Si", 0.3371, 0.6642, 0.6096], ["Si", 0.336, 0.1731, 0.61], ["Si", 0.5029, 0.4985, 0.6092], ["Si", 0.667, 0.8346, 0.6091], ["Si", 0.4997, 0.0012, 0.6087], ["Si", 0.6755, 0.3338, 0.6088], ["Si", 0.8339, 0.6664, 0.6089], ["Si", 0.8291, 0.1594, 0.6069], ["C", 0.1745, 0.6723, 0.5949], ["C", 0.3336, 0.0035, 0.596], ["C", 0.1665, 0.1679, 0.5956], ["C", 0.3335, 0.4959, 0.5956], ["C", 0.5011, 0.8337, 0.5953], ["C", 0.5057, 0.3341, 0.5955], ["C", 0.6671, 0.6676, 0.5954], ["C", 0.836, 0.997, 0.5944], ["C", 0.6664, 0.1649, 0.594], ["C", 0.837, 0.5036, 0.5945], ["C", 0.0037, 0.8324, 0.596], ["C", 0.9964, 0.3352, 0.5956], ["Si", 0.1682, 0.6682, 0.5532], ["Si", 0.3329, 0.0005, 0.5536], ["Si", 0.1666, 0.1668, 0.5534], ["Si", 0.3333, 0.4991, 0.5534], ["Si", 0.5, 0.8332, 0.5533], ["Si", 0.5008, 0.3332, 0.5533], ["Si", 0.6665, 0.6668, 0.5532], ["Si", 0.8338, 0.9991, 0.5527], ["Si", 0.6662, 0.1664, 0.5526], ["Si", 0.8339, 0.5008, 0.5529], ["Si", 0.001, 0.8331, 0.5535], ["Si", 0.9994, 0.3339, 0.5532], ["C", 0.1667, 0.5, 0.5391], ["C", 0.3333, 0.8333, 0.5391], ["C", 0.1667, 1.0, 0.5391], ["C", 0.3333, 0.3333, 0.5391], ["C", 0.5, 0.6667, 0.5391], ["C", 0.5, 0.1667, 0.5391], ["C", 0.6667, 0.5, 0.5391], ["C", 0.8333, 0.8333, 0.5391], ["C", 0.6667, 1.0, 0.5391], ["C", 0.8333, 0.3333, 0.5391], ["C", 0.0, 0.6667, 0.5391], ["C", 0.0, 0.1667, 0.5391], ["Si", 0.1667, 0.5, 0.4971], ["Si", 0.3333, 0.8333, 0.4971], ["Si", 0.1667, 1.0, 0.4971], ["Si", 0.3333, 0.3333, 0.4971], ["Si", 0.5, 0.6667, 0.4971], ["Si", 0.5, 0.1667, 0.4971], ["Si", 0.6667, 0.5, 0.4971], ["Si", 0.8333, 0.8333, 0.4971], ["Si", 0.6667, 1.0, 0.4971], ["Si", 0.8333, 0.3333, 0.4971], ["Si", 0.0, 0.6667, 0.4971], ["Si", 0.0, 0.1667, 0.4971], ["C", 0.1667, 0.6667, 0.483], ["C", 0.3333, 0.0, 0.483], ["C", 0.1667, 0.1667, 0.483], ["C", 0.3333, 0.5, 0.483], ["C", 0.5, 0.8333, 0.483], ["C", 0.5, 0.3333, 0.483], ["C", 0.6667, 0.6667, 0.483], ["C", 0.8333, 0.0, 0.483], ["C", 0.6667, 0.1667, 0.483], ["C", 0.8333, 0.5, 0.483], ["C", 0.0, 0.8333, 0.483], ["C", 0.0, 0.3333, 0.483], ["Si", 0.1667, 0.6667, 0.4411], ["Si", 0.3333, 0.0, 0.4411], ["Si", 0.1667, 0.1667, 0.4411], ["Si", 0.3333, 0.5, 0.4411], ["Si", 0.5, 0.8333, 0.4411], ["Si", 0.5, 0.3333, 0.4411], ["Si", 0.6667, 0.6667, 0.4411], ["Si", 0.8333, 0.0, 0.4411], ["Si", 0.6667, 0.1667, 0.4411], ["Si", 0.8333, 0.5, 0.4411], ["Si", 0.0, 0.8333, 0.4411], ["Si", 0.0, 0.3333, 0.4411], ["C", 1.0, 0.5, 0.4272], ["C", 0.1667, 0.8333, 0.4272], ["C", 0.0, 0.0, 0.4272], ["C", 0.1667, 0.3333, 0.4272], ["C", 0.3333, 0.6667, 0.4272], ["C", 0.3333, 0.1667, 0.4272], ["C", 0.5, 0.5, 0.4272], ["C", 0.6667, 0.8333, 0.4272], ["C", 0.5, 1.0, 0.4272], ["C", 0.6667, 0.3333, 0.4272], ["C", 0.8333, 0.6667, 0.4272], ["C", 0.8333, 0.1667, 0.4272], ["Si", 1.0, 0.5, 0.3852], ["Si", 0.1667, 0.8333, 0.3852], ["Si", 0.0, 0.0, 0.3852], ["Si", 0.1667, 0.3333, 0.3852], ["Si", 0.3333, 0.6667, 0.3852], ["Si", 0.3333, 0.1667, 0.3852], ["Si", 0.5, 0.5, 0.3852], ["Si", 0.6667, 0.8333, 0.3852], ["Si", 0.5, 1.0, 0.3852], ["Si", 0.6667, 0.3333, 0.3852], ["Si", 0.8333, 0.6667, 0.3852], ["Si", 0.8333, 0.1667, 0.3852], ["C", 0.1667, 0.6667, 0.3711], ["C", 0.3333, 0.0, 0.3711], ["C", 0.1667, 0.1667, 0.3711], ["C", 0.3333, 0.5, 0.3711], ["C", 0.5, 0.8333, 0.3711], ["C", 0.5, 0.3333, 0.3711], ["C", 0.6667, 0.6667, 0.3711], ["C", 0.8333, 0.0, 0.3711], ["C", 0.6667, 0.1667, 0.3711], ["C", 0.8333, 0.5, 0.3711], ["C", 0.0, 0.8333, 0.3711], ["C", 0.0, 0.3333, 0.3711], ["H", 0.1667, 0.6667, 0.3474], ["H", 0.3333, 0.0, 0.3474], ["H", 0.1667, 0.1667, 0.3474], ["H", 0.3333, 0.5, 0.3474], ["H", 0.5, 0.8333, 0.3474], ["H", 0.5, 0.3333, 0.3474], ["H", 0.6667, 0.6667, 0.3474], ["H", 0.8333, 0.0, 0.3474], ["H", 0.6667, 0.1667, 0.3474], ["H", 0.8333, 0.5, 0.3474], ["H", 0.0, 0.8333, 0.3474], ["H", 0.0, 0.3333, 0.3474], ["Si", 0.9956, 0.4958, 0.0004], ["Si", 0.1664, 0.8378, 0.0004], ["Si", 0.9976, 0.0069, 0.9991], ["Si", 0.1665, 0.3349, 0.0003], ["Si", 0.3319, 0.6679, 0.9998], ["Si", 0.3353, 0.1679, 0.9989], ["Si", 0.4962, 0.4997, 0.9987], ["Si", 0.6659, 0.834, 0.9992], ["Si", 0.4979, 0.9981, 0.9999], ["Si", 0.6653, 0.3405, 0.9998], ["Si", 0.8384, 0.6708, 0.9988], ["Si", 0.8247, 0.1654, 0.9995], ["C", 0.1648, 0.6677, 0.0134], ["C", 0.334, 0.0016, 0.0139], ["C", 0.1683, 0.1687, 0.0133], ["C", 0.3324, 0.5021, 0.0136], ["C", 0.4988, 0.833, 0.0139], ["C", 0.4972, 0.3354, 0.0137], ["C", 0.6666, 0.6662, 0.0124], ["C", 0.8299, 0.0011, 0.0137], ["C", 0.6615, 0.169, 0.0134], ["C", 0.8331, 0.5028, 0.0141], ["C", 0.9999, 0.8391, 0.0134], ["C", 0.997, 0.3299, 0.0139], ["Si", 0.1664, 0.6669, 0.0557], ["Si", 0.3337, 0.0005, 0.0559], ["Si", 0.1671, 0.1669, 0.0556], ["Si", 0.3334, 0.5004, 0.0558], ["Si", 0.4998, 0.8333, 0.0559], ["Si", 0.4993, 0.3337, 0.0557], ["Si", 0.6667, 0.6663, 0.0551], ["Si", 0.8328, 0.0001, 0.0556], ["Si", 0.6657, 0.1672, 0.0556], ["Si", 0.8332, 0.5006, 0.0558], ["Si", 0.9997, 0.8343, 0.0556], ["Si", 0.9993, 0.3323, 0.0558], ["C", 0.1667, 0.5, 0.0698], ["C", 0.3333, 0.8333, 0.0698], ["C", 0.1667, 1.0, 0.0698], ["C", 0.3333, 0.3333, 0.0698], ["C", 0.5, 0.6667, 0.0698], ["C", 0.5, 0.1667, 0.0698], ["C", 0.6667, 0.5, 0.0698], ["C", 0.8333, 0.8333, 0.0698], ["C", 0.6667, 1.0, 0.0698], ["C", 0.8333, 0.3333, 0.0698], ["C", 0.0, 0.6667, 0.0698], ["C", 0.0, 0.1667, 0.0698], ["Si", 0.1667, 0.5, 0.1119], ["Si", 0.3333, 0.8333, 0.1119], ["Si", 0.1667, 1.0, 0.1119], ["Si", 0.3333, 0.3333, 0.1119], ["Si", 0.5, 0.6667, 0.1119], ["Si", 0.5, 0.1667, 0.1119], ["Si", 0.6667, 0.5, 0.1119], ["Si", 0.8333, 0.8333, 0.1119], ["Si", 0.6667, 1.0, 0.1119], ["Si", 0.8333, 0.3333, 0.1119], ["Si", 0.0, 0.6667, 0.1119], ["Si", 0.0, 0.1667, 0.1119], ["C", 0.1667, 0.6667, 0.1259], ["C", 0.3333, 0.0, 0.1259], ["C", 0.1667, 0.1667, 0.1259], ["C", 0.3333, 0.5, 0.1259], ["C", 0.5, 0.8333, 0.1259], ["C", 0.5, 0.3333, 0.1259], ["C", 0.6667, 0.6667, 0.1259], ["C", 0.8333, 0.0, 0.1259], ["C", 0.6667, 0.1667, 0.1259], ["C", 0.8333, 0.5, 0.1259], ["C", 0.0, 0.8333, 0.1259], ["C", 0.0, 0.3333, 0.1259], ["Si", 0.1667, 0.6667, 0.1679], ["Si", 0.3333, 0.0, 0.1679], ["Si", 0.1667, 0.1667, 0.1679], ["Si", 0.3333, 0.5, 0.1679], ["Si", 0.5, 0.8333, 0.1679], ["Si", 0.5, 0.3333, 0.1679], ["Si", 0.6667, 0.6667, 0.1679], ["Si", 0.8333, 0.0, 0.1679], ["Si", 0.6667, 0.1667, 0.1679], ["Si", 0.8333, 0.5, 0.1679], ["Si", 0.0, 0.8333, 0.1679], ["Si", 0.0, 0.3333, 0.1679], ["C", 1.0, 0.5, 0.1817], ["C", 0.1667, 0.8333, 0.1817], ["C", 0.0, 0.0, 0.1817], ["C", 0.1667, 0.3333, 0.1817], ["C", 0.3333, 0.6667, 0.1817], ["C", 0.3333, 0.1667, 0.1817], ["C", 0.5, 0.5, 0.1817], ["C", 0.6667, 0.8333, 0.1817], ["C", 0.5, 1.0, 0.1817], ["C", 0.6667, 0.3333, 0.1817], ["C", 0.8333, 0.6667, 0.1817], ["C", 0.8333, 0.1667, 0.1817], ["Si", 1.0, 0.5, 0.2238], ["Si", 0.1667, 0.8333, 0.2238], ["Si", 0.0, 0.0, 0.2238], ["Si", 0.1667, 0.3333, 0.2238], ["Si", 0.3333, 0.6667, 0.2238], ["Si", 0.3333, 0.1667, 0.2238], ["Si", 0.5, 0.5, 0.2238], ["Si", 0.6667, 0.8333, 0.2238], ["Si", 0.5, 1.0, 0.2238], ["Si", 0.6667, 0.3333, 0.2238], ["Si", 0.8333, 0.6667, 0.2238], ["Si", 0.8333, 0.1667, 0.2238], ["C", 0.1667, 0.6667, 0.2378], ["C", 0.3333, 0.0, 0.2378], ["C", 0.1667, 0.1667, 0.2378], ["C", 0.3333, 0.5, 0.2378], ["C", 0.5, 0.8333, 0.2378], ["C", 0.5, 0.3333, 0.2378], ["C", 0.6667, 0.6667, 0.2378], ["C", 0.8333, 0.0, 0.2378], ["C", 0.6667, 0.1667, 0.2378], ["C", 0.8333, 0.5, 0.2378], ["C", 0.0, 0.8333, 0.2378], ["C", 0.0, 0.3333, 0.2378], ["H", 0.1667, 0.6667, 0.2616], ["H", 0.3333, 0.0, 0.2616], ["H", 0.1667, 0.1667, 0.2616], ["H", 0.3333, 0.5, 0.2616], ["H", 0.5, 0.8333, 0.2616], ["H", 0.5, 0.3333, 0.2616], ["H", 0.6667, 0.6667, 0.2616], ["H", 0.8333, 0.0, 0.2616], ["H", 0.6667, 0.1667, 0.2616], ["H", 0.8333, 0.5, 0.2616], ["H", 0.0, 0.8333, 0.2616], ["H", 0.0, 0.3333, 0.2616], ["O", 0.7465, 0.2128, 0.696], ["Hf", 0.3335, 0.2301, 0.7384], ["Dy", 0.6779, 0.5527, 0.9338], ["O", 0.3429, 0.1592, 0.9622], ["Dy", 0.5776, 0.7489, 0.7241], ["Dy", 0.7324, 0.0586, 0.8579], ["O", 0.8516, 0.6746, 0.9623], ["Dy", 0.0346, 0.2865, 0.8018], ["O", 0.1674, 0.8465, 0.964], ["O", 0.1261, 0.0392, 0.7583], ["O", 0.4916, 0.3857, 0.8499], ["Dy", 0.2036, 0.0202, 0.6777], ["O", 0.7839, 0.8524, 0.8457], ["O", 0.3505, 0.1045, 0.9006], ["O", 0.4248, 0.2207, 0.783], ["O", 0.8147, 0.1369, 0.6431], ["O", 0.6655, 0.364, 0.9058], ["O", 0.8153, 0.2956, 0.7922], ["O", 0.9938, 0.2531, 0.7529], ["O", 0.7035, 0.3407, 0.6446], ["Dy", 0.22, 0.6799, 0.6799], ["O", 0.4862, 0.4954, 0.9617], ["O", 0.0867, 0.4511, 0.9121], ["Hf", 0.4392, 0.4032, 0.8035], ["O", 0.3369, 0.9268, 0.7863], ["O", 0.344, 0.0602, 0.7192], ["O", 0.5724, 0.9449, 0.8232], ["Hf", 0.523, 0.8457, 0.9333], ["O", 0.3368, 0.4034, 0.7637], ["Dy", 0.1124, 0.6604, 0.9359], ["O", 0.1906, 0.7613, 0.7264], ["O", 0.3338, 0.6711, 0.9625], ["Dy", 0.7381, 0.7529, 0.8004], ["O", 0.2481, 0.7088, 0.8486], ["O", 0.6572, 0.3555, 0.9637], ["O", 0.0237, 0.538, 0.6446], ["O", 0.4144, 0.7419, 0.758], ["O", 0.0637, 0.463, 0.7048], ["Dy", 0.3032, 0.8967, 0.8777], ["Hf", 0.4, 0.9261, 0.7409], ["Hf", 0.6487, 0.0203, 0.6747], ["O", 0.095, 0.1456, 0.9044], ["O", 0.357, 0.5789, 0.7061], ["Hf", 0.6866, 0.4058, 0.8638], ["O", 0.822, 0.6642, 0.6457], ["O", 0.9712, 0.7764, 0.7983], ["O", 0.001, 0.03, 0.9628], ["O", 0.6977, 0.6626, 0.6987], ["O", 0.8069, 0.1605, 0.9635], ["O", 0.3037, 0.4546, 0.8779], ["Dy", 0.9421, 0.3387, 0.6671], ["O", 0.1848, 0.8403, 0.6483], ["O", 0.3305, 0.1879, 0.6462], ["Dy", 0.9856, 0.2248, 0.9356], ["O", 0.7269, 0.6124, 0.8819], ["O", 0.65, 0.2153, 0.8476], ["Dy", 0.1083, 0.483, 0.8655], ["O", 0.168, 0.9754, 0.8496], ["Dy", 0.9993, 0.7659, 0.7435], ["Dy", 0.3199, 0.4026, 0.6766], ["O", 0.4712, 0.3596, 0.7071], ["Dy", 0.1952, 0.0134, 0.8017], ["Hf", 0.83, 0.8272, 0.6721], ["Dy", 0.5361, 0.6198, 0.8659], ["Dy", 0.5786, 0.1344, 0.7999], ["O", 0.4854, 0.8834, 0.703], ["Dy", 0.9428, 0.7752, 0.8617], ["O", 0.6576, 0.8346, 0.963], ["O", 0.5085, 0.4916, 0.6458], ["Dy", 0.6532, 0.4623, 0.6762], ["O", 0.1336, 0.5178, 0.7951], ["O", 0.7827, 0.8424, 0.7562], ["O", 0.0817, 0.8031, 0.901], ["O", 0.7728, 0.9526, 0.6989], ["O", 0.8858, 0.5329, 0.7504], ["O", 0.1799, 0.2016, 0.707], ["O", 0.0031, 0.9857, 0.6462], ["Dy", 0.8166, 0.2977, 0.7419], ["O", 0.326, 0.7618, 0.9113], ["Dy", 0.3666, 0.7433, 0.8072], ["Dy", 0.2099, 0.5158, 0.7444], ["O", 0.991, 0.4849, 0.9648], ["Dy", 0.2549, 0.2158, 0.8691], ["Dy", 0.5348, 0.1734, 0.9337], ["O", 0.4964, 0.9864, 0.9627], ["Dy", 0.8971, 0.5296, 0.7998], ["O", 0.6095, 0.0044, 0.9016], ["O", 0.4884, 0.6168, 0.8153], ["O", 0.5047, 0.0047, 0.6449], ["O", 0.6721, 0.5146, 0.8024], ["O", 0.6757, 0.8471, 0.646], ["O", 0.9936, 0.8833, 0.703], ["Dy", 0.9602, 0.0518, 0.7321], ["O", 0.2253, 0.2481, 0.8186], ["O", 0.9581, 0.2531, 0.8481], ["O", 0.1379, 0.3287, 0.6457], ["O", 0.3388, 0.6511, 0.6454], ["Dy", 0.316, 0.502, 0.9294], ["O", 0.9022, 0.5401, 0.8505], ["Dy", 0.1525, 0.0095, 0.9334], ["O", 0.535, 0.6743, 0.9129], ["O", 0.6006, 0.0936, 0.7529], ["O", 0.1727, 0.341, 0.9634]]}, "structure_after_r2scan": {"lattice_angstrom": [[9.228, 5.328, 0.0], [-9.228, 5.328, 0.0], [0.0, 0.0, 45.001]], "sites_fractional": [["Si", 0.0061, 0.5123, 0.6083], ["Si", 0.1716, 0.8348, 0.611], ["Si", 0.0025, 0.9978, 0.6095], ["Si", 0.1594, 0.3303, 0.6093], ["Si", 0.3364, 0.6628, 0.6097], ["Si", 0.3357, 0.1727, 0.6101], ["Si", 0.5011, 0.4977, 0.6093], ["Si", 0.6667, 0.8334, 0.6091], ["Si", 0.4989, 0.0001, 0.6089], ["Si", 0.6757, 0.3327, 0.609], ["Si", 0.8323, 0.6647, 0.6087], ["Si", 0.8282, 0.1577, 0.6069], ["C", 0.1742, 0.6718, 0.595], ["C", 0.3333, 0.0031, 0.5962], ["C", 0.1659, 0.1667, 0.5957], ["C", 0.3321, 0.4949, 0.5956], ["C", 0.5005, 0.8328, 0.5956], ["C", 0.5056, 0.3338, 0.5958], ["C", 0.6657, 0.6663, 0.5955], ["C", 0.8358, 0.996, 0.5945], ["C", 0.6656, 0.1637, 0.5942], ["C", 0.8362, 0.5026, 0.5945], ["C", 0.0023, 0.8312, 0.5961], ["C", 0.9953, 0.3344, 0.5958], ["Si", 0.1683, 0.6682, 0.5532], ["Si", 0.333, 0.0004, 0.5537], ["Si", 0.1664, 0.1665, 0.5534], ["Si", 0.3331, 0.4987, 0.5534], ["Si", 0.4999, 0.833, 0.5533], ["Si", 0.501, 0.3331, 0.5535], ["Si", 0.6662, 0.6666, 0.5532], ["Si", 0.8338, 0.9988, 0.5528], ["Si", 0.666, 0.1661, 0.5527], ["Si", 0.8338, 0.5006, 0.5528], ["Si", 0.0007, 0.8328, 0.5535], ["Si", 0.9989, 0.3337, 0.5532], ["C", 0.1667, 0.5, 0.5391], ["C", 0.3333, 0.8333, 0.5391], ["C", 0.1667, 1.0, 0.5391], ["C", 0.3333, 0.3333, 0.5391], ["C", 0.5, 0.6667, 0.5391], ["C", 0.5, 0.1667, 0.5391], ["C", 0.6667, 0.5, 0.5391], ["C", 0.8333, 0.8333, 0.5391], ["C", 0.6667, 1.0, 0.5391], ["C", 0.8333, 0.3333, 0.5391], ["C", 0.0, 0.6667, 0.5391], ["C", 0.0, 0.1667, 0.5391], ["Si", 0.1667, 0.5, 0.4971], ["Si", 0.3333, 0.8333, 0.4971], ["Si", 0.1667, 1.0, 0.4971], ["Si", 0.3333, 0.3333, 0.4971], ["Si", 0.5, 0.6667, 0.4971], ["Si", 0.5, 0.1667, 0.4971], ["Si", 0.6667, 0.5, 0.4971], ["Si", 0.8333, 0.8333, 0.4971], ["Si", 0.6667, 1.0, 0.4971], ["Si", 0.8333, 0.3333, 0.4971], ["Si", 0.0, 0.6667, 0.4971], ["Si", 0.0, 0.1667, 0.4971], ["C", 0.1667, 0.6667, 0.483], ["C", 0.3333, 0.0, 0.483], ["C", 0.1667, 0.1667, 0.483], ["C", 0.3333, 0.5, 0.483], ["C", 0.5, 0.8333, 0.483], ["C", 0.5, 0.3333, 0.483], ["C", 0.6667, 0.6667, 0.483], ["C", 0.8333, 0.0, 0.483], ["C", 0.6667, 0.1667, 0.483], ["C", 0.8333, 0.5, 0.483], ["C", 0.0, 0.8333, 0.483], ["C", 0.0, 0.3333, 0.483], ["Si", 0.1667, 0.6667, 0.4411], ["Si", 0.3333, 0.0, 0.4411], ["Si", 0.1667, 0.1667, 0.4411], ["Si", 0.3333, 0.5, 0.4411], ["Si", 0.5, 0.8333, 0.4411], ["Si", 0.5, 0.3333, 0.4411], ["Si", 0.6667, 0.6667, 0.4411], ["Si", 0.8333, 0.0, 0.4411], ["Si", 0.6667, 0.1667, 0.4411], ["Si", 0.8333, 0.5, 0.4411], ["Si", 0.0, 0.8333, 0.4411], ["Si", 0.0, 0.3333, 0.4411], ["C", 1.0, 0.5, 0.4272], ["C", 0.1667, 0.8333, 0.4272], ["C", 0.0, 0.0, 0.4272], ["C", 0.1667, 0.3333, 0.4272], ["C", 0.3333, 0.6667, 0.4272], ["C", 0.3333, 0.1667, 0.4272], ["C", 0.5, 0.5, 0.4272], ["C", 0.6667, 0.8333, 0.4272], ["C", 0.5, 1.0, 0.4272], ["C", 0.6667, 0.3333, 0.4272], ["C", 0.8333, 0.6667, 0.4272], ["C", 0.8333, 0.1667, 0.4272], ["Si", 1.0, 0.5, 0.3852], ["Si", 0.1667, 0.8333, 0.3852], ["Si", 0.0, 0.0, 0.3852], ["Si", 0.1667, 0.3333, 0.3852], ["Si", 0.3333, 0.6667, 0.3852], ["Si", 0.3333, 0.1667, 0.3852], ["Si", 0.5, 0.5, 0.3852], ["Si", 0.6667, 0.8333, 0.3852], ["Si", 0.5, 1.0, 0.3852], ["Si", 0.6667, 0.3333, 0.3852], ["Si", 0.8333, 0.6667, 0.3852], ["Si", 0.8333, 0.1667, 0.3852], ["C", 0.1667, 0.6667, 0.3711], ["C", 0.3333, 0.0, 0.3711], ["C", 0.1667, 0.1667, 0.3711], ["C", 0.3333, 0.5, 0.3711], ["C", 0.5, 0.8333, 0.3711], ["C", 0.5, 0.3333, 0.3711], ["C", 0.6667, 0.6667, 0.3711], ["C", 0.8333, 0.0, 0.3711], ["C", 0.6667, 0.1667, 0.3711], ["C", 0.8333, 0.5, 0.3711], ["C", 0.0, 0.8333, 0.3711], ["C", 0.0, 0.3333, 0.3711], ["H", 0.1667, 0.6667, 0.3474], ["H", 0.3333, 0.0, 0.3474], ["H", 0.1667, 0.1667, 0.3474], ["H", 0.3333, 0.5, 0.3474], ["H", 0.5, 0.8333, 0.3474], ["H", 0.5, 0.3333, 0.3474], ["H", 0.6667, 0.6667, 0.3474], ["H", 0.8333, 0.0, 0.3474], ["H", 0.6667, 0.1667, 0.3474], ["H", 0.8333, 0.5, 0.3474], ["H", 0.0, 0.8333, 0.3474], ["H", 0.0, 0.3333, 0.3474], ["Si", 0.9958, 0.4955, 0.0001], ["Si", 0.1657, 0.8358, 0.0006], ["Si", 0.9973, 0.0051, 0.9994], ["Si", 0.166, 0.3328, 0.0004], ["Si", 0.3315, 0.666, 0.9997], ["Si", 0.3343, 0.1657, 0.9993], ["Si", 0.497, 0.4982, 0.9993], ["Si", 0.6665, 0.832, 0.9999], ["Si", 0.4993, 0.9964, 0.9998], ["Si", 0.6654, 0.3388, 0.0002], ["Si", 0.8374, 0.6693, 0.9992], ["Si", 0.8261, 0.1648, 0.9998], ["C", 0.165, 0.6666, 0.0133], ["C", 0.3345, 0.9998, 0.0137], ["C", 0.168, 0.1672, 0.0135], ["C", 0.3323, 0.5005, 0.0135], ["C", 0.4989, 0.8312, 0.0137], ["C", 0.497, 0.3334, 0.0139], ["C", 0.6664, 0.6648, 0.0129], ["C", 0.8303, 1.0, 0.0139], ["C", 0.6622, 0.168, 0.0134], ["C", 0.8331, 0.5014, 0.0141], ["C", 0.9997, 0.8377, 0.0135], ["C", 0.9977, 0.3299, 0.0139], ["Si", 0.1664, 0.6666, 0.0556], ["Si", 0.3338, 0.0002, 0.0558], ["Si", 0.167, 0.1666, 0.0556], ["Si", 0.3333, 0.5001, 0.0558], ["Si", 0.4996, 0.8329, 0.0558], ["Si", 0.4991, 0.3332, 0.0558], ["Si", 0.6667, 0.666, 0.0554], ["Si", 0.8329, 0.9999, 0.0557], ["Si", 0.6656, 0.1669, 0.0557], ["Si", 0.8331, 0.5002, 0.0558], ["Si", 0.9996, 0.8341, 0.0556], ["Si", 0.9994, 0.3323, 0.0558], ["C", 0.1667, 0.5, 0.0698], ["C", 0.3333, 0.8333, 0.0698], ["C", 0.1667, 1.0, 0.0698], ["C", 0.3333, 0.3333, 0.0698], ["C", 0.5, 0.6667, 0.0698], ["C", 0.5, 0.1667, 0.0698], ["C", 0.6667, 0.5, 0.0698], ["C", 0.8333, 0.8333, 0.0698], ["C", 0.6667, 1.0, 0.0698], ["C", 0.8333, 0.3333, 0.0698], ["C", 0.0, 0.6667, 0.0698], ["C", 0.0, 0.1667, 0.0698], ["Si", 0.1667, 0.5, 0.1119], ["Si", 0.3333, 0.8333, 0.1119], ["Si", 0.1667, 1.0, 0.1119], ["Si", 0.3333, 0.3333, 0.1119], ["Si", 0.5, 0.6667, 0.1119], ["Si", 0.5, 0.1667, 0.1119], ["Si", 0.6667, 0.5, 0.1119], ["Si", 0.8333, 0.8333, 0.1119], ["Si", 0.6667, 1.0, 0.1119], ["Si", 0.8333, 0.3333, 0.1119], ["Si", 0.0, 0.6667, 0.1119], ["Si", 0.0, 0.1667, 0.1119], ["C", 0.1667, 0.6667, 0.1259], ["C", 0.3333, 0.0, 0.1259], ["C", 0.1667, 0.1667, 0.1259], ["C", 0.3333, 0.5, 0.1259], ["C", 0.5, 0.8333, 0.1259], ["C", 0.5, 0.3333, 0.1259], ["C", 0.6667, 0.6667, 0.1259], ["C", 0.8333, 0.0, 0.1259], ["C", 0.6667, 0.1667, 0.1259], ["C", 0.8333, 0.5, 0.1259], ["C", 0.0, 0.8333, 0.1259], ["C", 0.0, 0.3333, 0.1259], ["Si", 0.1667, 0.6667, 0.1679], ["Si", 0.3333, 0.0, 0.1679], ["Si", 0.1667, 0.1667, 0.1679], ["Si", 0.3333, 0.5, 0.1679], ["Si", 0.5, 0.8333, 0.1679], ["Si", 0.5, 0.3333, 0.1679], ["Si", 0.6667, 0.6667, 0.1679], ["Si", 0.8333, 0.0, 0.1679], ["Si", 0.6667, 0.1667, 0.1679], ["Si", 0.8333, 0.5, 0.1679], ["Si", 0.0, 0.8333, 0.1679], ["Si", 0.0, 0.3333, 0.1679], ["C", 1.0, 0.5, 0.1817], ["C", 0.1667, 0.8333, 0.1817], ["C", 0.0, 0.0, 0.1817], ["C", 0.1667, 0.3333, 0.1817], ["C", 0.3333, 0.6667, 0.1817], ["C", 0.3333, 0.1667, 0.1817], ["C", 0.5, 0.5, 0.1817], ["C", 0.6667, 0.8333, 0.1817], ["C", 0.5, 1.0, 0.1817], ["C", 0.6667, 0.3333, 0.1817], ["C", 0.8333, 0.6667, 0.1817], ["C", 0.8333, 0.1667, 0.1817], ["Si", 1.0, 0.5, 0.2238], ["Si", 0.1667, 0.8333, 0.2238], ["Si", 0.0, 0.0, 0.2238], ["Si", 0.1667, 0.3333, 0.2238], ["Si", 0.3333, 0.6667, 0.2238], ["Si", 0.3333, 0.1667, 0.2238], ["Si", 0.5, 0.5, 0.2238], ["Si", 0.6667, 0.8333, 0.2238], ["Si", 0.5, 1.0, 0.2238], ["Si", 0.6667, 0.3333, 0.2238], ["Si", 0.8333, 0.6667, 0.2238], ["Si", 0.8333, 0.1667, 0.2238], ["C", 0.1667, 0.6667, 0.2378], ["C", 0.3333, 0.0, 0.2378], ["C", 0.1667, 0.1667, 0.2378], ["C", 0.3333, 0.5, 0.2378], ["C", 0.5, 0.8333, 0.2378], ["C", 0.5, 0.3333, 0.2378], ["C", 0.6667, 0.6667, 0.2378], ["C", 0.8333, 0.0, 0.2378], ["C", 0.6667, 0.1667, 0.2378], ["C", 0.8333, 0.5, 0.2378], ["C", 0.0, 0.8333, 0.2378], ["C", 0.0, 0.3333, 0.2378], ["H", 0.1667, 0.6667, 0.2616], ["H", 0.3333, 0.0, 0.2616], ["H", 0.1667, 0.1667, 0.2616], ["H", 0.3333, 0.5, 0.2616], ["H", 0.5, 0.8333, 0.2616], ["H", 0.5, 0.3333, 0.2616], ["H", 0.6667, 0.6667, 0.2616], ["H", 0.8333, 0.0, 0.2616], ["H", 0.6667, 0.1667, 0.2616], ["H", 0.8333, 0.5, 0.2616], ["H", 0.0, 0.8333, 0.2616], ["H", 0.0, 0.3333, 0.2616], ["O", 0.7504, 0.2032, 0.6963], ["Hf", 0.3289, 0.2272, 0.739], ["Dy", 0.6799, 0.5459, 0.9343], ["O", 0.3404, 0.1557, 0.9623], ["Dy", 0.5814, 0.7447, 0.7242], ["Dy", 0.7509, 0.0538, 0.8567], ["O", 0.8481, 0.6735, 0.9628], ["Dy", 0.0513, 0.2838, 0.7992], ["O", 0.1663, 0.8435, 0.9641], ["O", 0.1246, 0.055, 0.7604], ["O", 0.4926, 0.3756, 0.8503], ["Dy", 0.2059, 0.0217, 0.6776], ["O", 0.7946, 0.8456, 0.8443], ["O", 0.3485, 0.1005, 0.9004], ["O", 0.4296, 0.2147, 0.7828], ["O", 0.8131, 0.1329, 0.6431], ["O", 0.6627, 0.3541, 0.9055], ["O", 0.8185, 0.2836, 0.7925], ["O", 0.9935, 0.2536, 0.7511], ["O", 0.7063, 0.339, 0.6449], ["Dy", 0.2187, 0.6815, 0.6785], ["O", 0.4893, 0.4933, 0.9622], ["O", 0.0971, 0.4525, 0.912], ["Hf", 0.4411, 0.3927, 0.8039], ["O", 0.3426, 0.9216, 0.7877], ["O", 0.3342, 0.05, 0.7214], ["O", 0.5797, 0.9363, 0.8231], ["Hf", 0.5432, 0.8526, 0.9324], ["O", 0.3315, 0.3961, 0.7654], ["Dy", 0.1274, 0.662, 0.9363], ["O", 0.186, 0.7447, 0.7293], ["O", 0.331, 0.6649, 0.9622], ["Dy", 0.7413, 0.74, 0.8004], ["O", 0.2583, 0.6997, 0.8497], ["O", 0.6564, 0.3533, 0.9638], ["O", 0.0228, 0.54, 0.6446], ["O", 0.4199, 0.7392, 0.7585], ["O", 0.0795, 0.4657, 0.7016], ["Dy", 0.2992, 0.8923, 0.8769], ["Hf", 0.3979, 0.9175, 0.7413], ["Hf", 0.6487, 0.0132, 0.674], ["O", 0.0884, 0.1335, 0.9038], ["O", 0.3659, 0.5777, 0.7074], ["Hf", 0.6881, 0.3965, 0.8636], ["O", 0.818, 0.6598, 0.6456], ["O", 0.9763, 0.7654, 0.7953], ["O", 0.0017, 0.028, 0.963], ["O", 0.7114, 0.6579, 0.7004], ["O", 0.8105, 0.1598, 0.9639], ["O", 0.3089, 0.4442, 0.8791], ["Dy", 0.9396, 0.3378, 0.6661], ["O", 0.1833, 0.8403, 0.6483], ["O", 0.3315, 0.1891, 0.6464], ["Dy", 0.9844, 0.2189, 0.9353], ["O", 0.7278, 0.6038, 0.8818], ["O", 0.6564, 0.206, 0.8482], ["Dy", 0.1172, 0.4726, 0.8653], ["O", 0.166, 0.9662, 0.8487], ["Dy", 0.9774, 0.7473, 0.7428], ["Dy", 0.3126, 0.4012, 0.677], ["O", 0.4662, 0.3535, 0.7073], ["Dy", 0.1963, 0.003, 0.8008], ["Hf", 0.832, 0.8229, 0.6719], ["Dy", 0.5361, 0.609, 0.8662], ["Dy", 0.5814, 0.1243, 0.8007], ["O", 0.4826, 0.8789, 0.7031], ["Dy", 0.9432, 0.763, 0.8621], ["O", 0.661, 0.8299, 0.9637], ["O", 0.5033, 0.4912, 0.6463], ["Dy", 0.645, 0.4572, 0.6753], ["O", 0.1361, 0.5137, 0.7952], ["O", 0.7916, 0.8302, 0.7558], ["O", 0.085, 0.7971, 0.901], ["O", 0.7678, 0.9414, 0.6993], ["O", 0.883, 0.518, 0.7503], ["O", 0.1776, 0.1968, 0.7066], ["O", 0.0029, 0.9835, 0.6465], ["Dy", 0.8088, 0.2843, 0.7423], ["O", 0.347, 0.7877, 0.9121], ["Dy", 0.3753, 0.7383, 0.8076], ["Dy", 0.2088, 0.5263, 0.7432], ["O", 0.9934, 0.4881, 0.9645], ["Dy", 0.2513, 0.205, 0.8692], ["Dy", 0.5284, 0.1706, 0.9352], ["O", 0.5025, 0.9856, 0.9624], ["Dy", 0.9062, 0.5183, 0.8], ["O", 0.66, 0.006, 0.9021], ["O", 0.4938, 0.6089, 0.8154], ["O", 0.5029, 0.0014, 0.6453], ["O", 0.6795, 0.5048, 0.8041], ["O", 0.676, 0.8437, 0.6463], ["O", 0.9974, 0.8835, 0.7028], ["Dy", 0.9621, 0.0508, 0.7309], ["O", 0.2326, 0.2416, 0.8192], ["O", 0.9739, 0.2488, 0.846], ["O", 0.1343, 0.3254, 0.6456], ["O", 0.3381, 0.6477, 0.6456], ["Dy", 0.3223, 0.4974, 0.931], ["O", 0.9063, 0.5332, 0.8508], ["Dy", 0.1496, 0.0027, 0.9339], ["O", 0.5378, 0.6703, 0.9128], ["O", 0.6, 0.0815, 0.7537], ["O", 0.1708, 0.3359, 0.9635]]}, "definitions": "The barrier for holes is the channel's valence edge less the insulator's, and that for electrons is the insulator's conduction edge less the channel's. By our own rule, the glass's valence edge passes over one filled level for every 20 anions, which in oxides usually puts it 0.2 to 0.7 eV under the highest, and with nitrogen can put it further. Its conduction edge passes over up to as many empty levels that are spread over fewer than ten atoms.", "notes_on_the_results": {"caveats": ["Half or more of this design's stacks partly crystallised, so its mean barriers aren't those of a wholly amorphous insulator."]}, "run_times": ["r²SCAN and HSE06 on the channel's crystal in our DFT code (8 atoms): 8 s on 16 vCPUs (Intel Xeon).", "melt, quench and vibrations of the glass with PET-MAD, 6 runs (104 atoms): 1,430 to 1,929 s each on 4 vCPUs (AMD EPYC).", "r²SCAN relaxation of the glass in our DFT code, 6 runs (104 atoms): 166 to 786 s each on 16 vCPUs (AMD EPYC, Intel Xeon).", "levels of the glass in our DFT code, once with HSE06 and twice with dielectric-dependent PBE0, 6 runs (104 atoms): 301 to 602 s each on 16 vCPUs (AMD EPYC, Intel Xeon).", "melt and quench of the insulator on the channel with PET-MAD, 10 runs (271 atoms): 616 to 1,399 s each on 16 vCPUs (AMD EPYC, Intel Xeon).", "r²SCAN relaxation of the stack in our DFT code, 10 runs (367 atoms): 161 to 451 s each on 16 vCPUs (AMD EPYC)."]}